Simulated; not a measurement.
{"material": "amorphous Ga₁O₁.₂₉N₀.₁₄ on 4H-SiC", "family": "amorphous insulators on GaN and silicon carbide", "design": {"channel": "4H-SiC", "host": "Ga", "guest": null, "share": 0.3, "nitrogen": 0.1}, "what": "one periodic stack of amorphous Ga₁O₁.₂₉N₀.₁₄ and 4H-SiC(0001), with two interfaces", "formula": "Ga48C120H24N8O72Si120", "method": "Quenched from the melt with the learned potential PET-MAD, and partly relaxed in r²SCAN with the channel's inner planes held. The barriers use this stack's line-up, HSE06 edges for the channel, and dielectric-dependent PBE0 edges for the vibrating glass. The channel is two mirrored halves, whose backs are capped with hydrogen and face each other across a gap.", "check_against_measurements": {"summary": "Barriers for holes were compared with 18 photoemission values from three groups, mostly of simple oxides on GaN. A change of insulator within one group's values was 0.63 eV off, against 1.03 eV for predicting no change, but among the metal oxides alone it was hardly better than predicting no change. Barriers for electrons failed the same check (1.6 eV off, no better than no change), and oxynitrides, the interface's own dipole and the other properties are unchecked.", "properties": {"barrier for holes": {"bar": "missed, with an error in a change of 0.63 eV, where 0.5 was allowed and predicting no change gives 1.03", "least_change_taken_as_resolved": "0.65 eV"}}, "failed": {"barrier for electrons": "an error in a change of 1.63 eV, against a bar of 0.50 and 1.60 for predicting no change"}}, "known_limit": "Against 12 measured cases on GaN and SiC, ten of this method's conduction edges were within about 0.8 eV, as often high as low. MgO's was about 3 eV too low, and that of an oxide of Al and Ti 1.5 eV too high. So a change in the barrier for electrons between insulators was no better than predicting none.", "caveats": ["By our own rule, a cell is partly crystallised if its cations' strongest Bragg peak is over half a perfect crystal's. Glassy ones have 0.15 to 0.4 of it, and some lie between.", "The hybrid's gaps of these glasses can miss those of real films by about 2 eV either way. Silica's is 9.9 eV against a measured 8.9 (Afanas'ev and Stesmans, 2000), and MgO's barriers on GaN are 2.3 eV for holes and 0.1 for electrons, against a measured 1.2 and 2.8 (Supardan and colleagues, 2019)."], "quench_ps": 13.8, "partly_crystallised": false, "strongest_bragg_peak_of_the_cations": 0.424, "barriers_ev": {"electrons": -0.8, "holes": 1.949}, "r2scan_gap_at_one_k_point_ev": 2.208, "largest_force_left_ev_angstrom": 0.066, "structure_from_learned_potential": {"lattice_angstrom": [[9.228, 5.328, 0.0], [-9.228, 5.328, 0.0], [0.0, 0.0, 45.123]], "sites_fractional": [["Si", 0.9952, 0.5016, 0.6061], ["Si", 0.1643, 0.8346, 0.608], ["Si", 0.9973, 0.0005, 0.6078], ["Si", 0.1655, 0.3402, 0.6077], ["Si", 0.3309, 0.669, 0.607], ["Si", 0.3339, 0.1682, 0.6078], ["Si", 0.494, 0.4988, 0.608], ["Si", 0.6644, 0.8398, 0.6082], ["Si", 0.4968, 0.0008, 0.608], ["Si", 0.6674, 0.339, 0.6062], ["Si", 0.8342, 0.672, 0.6083], ["Si", 0.835, 0.1709, 0.6062], ["C", 0.1641, 0.6685, 0.5937], ["C", 0.3308, 0.001, 0.5938], ["C", 0.1661, 0.17, 0.5951], ["C", 0.3324, 0.5032, 0.5931], ["C", 0.4975, 0.8355, 0.5933], ["C", 0.4982, 0.3349, 0.5933], ["C", 0.6641, 0.669, 0.5955], ["C", 0.8327, 0.0024, 0.5931], ["C", 0.6654, 0.1689, 0.594], ["C", 0.8319, 0.5051, 0.5926], ["C", 0.9998, 0.8362, 0.5936], ["C", 0.9994, 0.3372, 0.5925], ["Si", 0.1663, 0.6672, 0.5516], ["Si", 0.3327, 1.0, 0.5518], ["Si", 0.1665, 0.1672, 0.5523], ["Si", 0.3334, 0.5006, 0.5515], ["Si", 0.4997, 0.8336, 0.5517], ["Si", 0.4995, 0.3336, 0.5515], ["Si", 0.666, 0.667, 0.5524], ["Si", 0.8332, 0.0001, 0.5516], ["Si", 0.6661, 0.1667, 0.5518], ["Si", 0.8331, 0.5012, 0.5512], ["Si", 1.0, 0.8337, 0.5517], ["Si", 0.0002, 0.334, 0.5512], ["C", 0.1667, 0.5, 0.5377], ["C", 0.3333, 0.8333, 0.5377], ["C", 0.1667, 1.0, 0.5377], ["C", 0.3333, 0.3333, 0.5377], ["C", 0.5, 0.6667, 0.5377], ["C", 0.5, 0.1667, 0.5377], ["C", 0.6667, 0.5, 0.5377], ["C", 0.8333, 0.8333, 0.5377], ["C", 0.6667, 1.0, 0.5377], ["C", 0.8333, 0.3333, 0.5377], ["C", 0.0, 0.6667, 0.5377], ["C", 0.0, 0.1667, 0.5377], ["Si", 0.1667, 0.5, 0.4957], ["Si", 0.3333, 0.8333, 0.4957], ["Si", 0.1667, 1.0, 0.4957], ["Si", 0.3333, 0.3333, 0.4957], ["Si", 0.5, 0.6667, 0.4957], ["Si", 0.5, 0.1667, 0.4957], ["Si", 0.6667, 0.5, 0.4957], ["Si", 0.8333, 0.8333, 0.4957], ["Si", 0.6667, 1.0, 0.4957], ["Si", 0.8333, 0.3333, 0.4957], ["Si", 0.0, 0.6667, 0.4957], ["Si", 0.0, 0.1667, 0.4957], ["C", 0.1667, 0.6667, 0.4817], ["C", 0.3333, 0.0, 0.4817], ["C", 0.1667, 0.1667, 0.4817], ["C", 0.3333, 0.5, 0.4817], ["C", 0.5, 0.8333, 0.4817], ["C", 0.5, 0.3333, 0.4817], ["C", 0.6667, 0.6667, 0.4817], ["C", 0.8333, 0.0, 0.4817], ["C", 0.6667, 0.1667, 0.4817], ["C", 0.8333, 0.5, 0.4817], ["C", 0.0, 0.8333, 0.4817], ["C", 0.0, 0.3333, 0.4817], ["Si", 0.1667, 0.6667, 0.4399], ["Si", 0.3333, 0.0, 0.4399], ["Si", 0.1667, 0.1667, 0.4399], ["Si", 0.3333, 0.5, 0.4399], ["Si", 0.5, 0.8333, 0.4399], ["Si", 0.5, 0.3333, 0.4399], ["Si", 0.6667, 0.6667, 0.4399], ["Si", 0.8333, 0.0, 0.4399], ["Si", 0.6667, 0.1667, 0.4399], ["Si", 0.8333, 0.5, 0.4399], ["Si", 0.0, 0.8333, 0.4399], ["Si", 0.0, 0.3333, 0.4399], ["C", 1.0, 0.5, 0.4261], ["C", 0.1667, 0.8333, 0.4261], ["C", 0.0, 0.0, 0.4261], ["C", 0.1667, 0.3333, 0.4261], ["C", 0.3333, 0.6667, 0.4261], ["C", 0.3333, 0.1667, 0.4261], ["C", 0.5, 0.5, 0.4261], ["C", 0.6667, 0.8333, 0.4261], ["C", 0.5, 1.0, 0.4261], ["C", 0.6667, 0.3333, 0.4261], ["C", 0.8333, 0.6667, 0.4261], ["C", 0.8333, 0.1667, 0.4261], ["Si", 1.0, 0.5, 0.3841], ["Si", 0.1667, 0.8333, 0.3841], ["Si", 0.0, 0.0, 0.3841], ["Si", 0.1667, 0.3333, 0.3841], ["Si", 0.3333, 0.6667, 0.3841], ["Si", 0.3333, 0.1667, 0.3841], ["Si", 0.5, 0.5, 0.3841], ["Si", 0.6667, 0.8333, 0.3841], ["Si", 0.5, 1.0, 0.3841], ["Si", 0.6667, 0.3333, 0.3841], ["Si", 0.8333, 0.6667, 0.3841], ["Si", 0.8333, 0.1667, 0.3841], ["C", 0.1667, 0.6667, 0.3701], ["C", 0.3333, 0.0, 0.3701], ["C", 0.1667, 0.1667, 0.3701], ["C", 0.3333, 0.5, 0.3701], ["C", 0.5, 0.8333, 0.3701], ["C", 0.5, 0.3333, 0.3701], ["C", 0.6667, 0.6667, 0.3701], ["C", 0.8333, 0.0, 0.3701], ["C", 0.6667, 0.1667, 0.3701], ["C", 0.8333, 0.5, 0.3701], ["C", 0.0, 0.8333, 0.3701], ["C", 0.0, 0.3333, 0.3701], ["H", 0.1667, 0.6667, 0.3464], ["H", 0.3333, 0.0, 0.3464], ["H", 0.1667, 0.1667, 0.3464], ["H", 0.3333, 0.5, 0.3464], ["H", 0.5, 0.8333, 0.3464], ["H", 0.5, 0.3333, 0.3464], ["H", 0.6667, 0.6667, 0.3464], ["H", 0.8333, 0.0, 0.3464], ["H", 0.6667, 0.1667, 0.3464], ["H", 0.8333, 0.5, 0.3464], ["H", 0.0, 0.8333, 0.3464], ["H", 0.0, 0.3333, 0.3464], ["Si", 0.0051, 0.5077, 0.0004], ["Si", 0.1716, 0.8413, 0.9998], ["Si", 0.0042, 0.0032, 0.0007], ["Si", 0.1664, 0.335, 0.0005], ["Si", 0.335, 0.6698, 0.0002], ["Si", 0.3384, 0.172, 0.0003], ["Si", 0.4977, 0.5007, 0.0011], ["Si", 0.6686, 0.8325, 0.9996], ["Si", 0.503, 0.003, 0.9997], ["Si", 0.6731, 0.3349, 0.9978], ["Si", 0.8323, 0.6679, 0.999], ["Si", 0.8331, 0.1681, 0.0009], ["C", 0.1702, 0.6728, 0.0143], ["C", 0.3372, 0.0037, 0.0142], ["C", 0.1686, 0.1692, 0.0143], ["C", 0.3317, 0.5017, 0.0147], ["C", 0.5033, 0.8352, 0.0132], ["C", 0.5063, 0.3365, 0.0134], ["C", 0.6677, 0.6681, 0.0141], ["C", 0.8351, 0.0012, 0.0135], ["C", 0.6681, 0.1684, 0.0139], ["C", 0.836, 0.5028, 0.0132], ["C", 0.0013, 0.8351, 0.0135], ["C", 0.9992, 0.3364, 0.0138], ["Si", 0.1672, 0.6679, 0.0559], ["Si", 0.3339, 0.0003, 0.0557], ["Si", 0.1671, 0.167, 0.0559], ["Si", 0.3328, 0.5003, 0.056], ["Si", 0.5005, 0.8334, 0.0555], ["Si", 0.5017, 0.3338, 0.0554], ["Si", 0.6671, 0.667, 0.0557], ["Si", 0.8335, 0.9999, 0.0558], ["Si", 0.6666, 0.1672, 0.0557], ["Si", 0.8335, 0.5004, 0.0553], ["Si", 0.0003, 0.8334, 0.0556], ["Si", 0.9997, 0.3342, 0.0558], ["C", 0.1667, 0.5, 0.0696], ["C", 0.3333, 0.8333, 0.0696], ["C", 0.1667, 1.0, 0.0696], ["C", 0.3333, 0.3333, 0.0696], ["C", 0.5, 0.6667, 0.0696], ["C", 0.5, 0.1667, 0.0696], ["C", 0.6667, 0.5, 0.0696], ["C", 0.8333, 0.8333, 0.0696], ["C", 0.6667, 1.0, 0.0696], ["C", 0.8333, 0.3333, 0.0696], ["C", 0.0, 0.6667, 0.0696], ["C", 0.0, 0.1667, 0.0696], ["Si", 0.1667, 0.5, 0.1116], ["Si", 0.3333, 0.8333, 0.1116], ["Si", 0.1667, 1.0, 0.1116], ["Si", 0.3333, 0.3333, 0.1116], ["Si", 0.5, 0.6667, 0.1116], ["Si", 0.5, 0.1667, 0.1116], ["Si", 0.6667, 0.5, 0.1116], ["Si", 0.8333, 0.8333, 0.1116], ["Si", 0.6667, 1.0, 0.1116], ["Si", 0.8333, 0.3333, 0.1116], ["Si", 0.0, 0.6667, 0.1116], ["Si", 0.0, 0.1667, 0.1116], ["C", 0.1667, 0.6667, 0.1256], ["C", 0.3333, 0.0, 0.1256], ["C", 0.1667, 0.1667, 0.1256], ["C", 0.3333, 0.5, 0.1256], ["C", 0.5, 0.8333, 0.1256], ["C", 0.5, 0.3333, 0.1256], ["C", 0.6667, 0.6667, 0.1256], ["C", 0.8333, 0.0, 0.1256], ["C", 0.6667, 0.1667, 0.1256], ["C", 0.8333, 0.5, 0.1256], ["C", 0.0, 0.8333, 0.1256], ["C", 0.0, 0.3333, 0.1256], ["Si", 0.1667, 0.6667, 0.1674], ["Si", 0.3333, 0.0, 0.1674], ["Si", 0.1667, 0.1667, 0.1674], ["Si", 0.3333, 0.5, 0.1674], ["Si", 0.5, 0.8333, 0.1674], ["Si", 0.5, 0.3333, 0.1674], ["Si", 0.6667, 0.6667, 0.1674], ["Si", 0.8333, 0.0, 0.1674], ["Si", 0.6667, 0.1667, 0.1674], ["Si", 0.8333, 0.5, 0.1674], ["Si", 0.0, 0.8333, 0.1674], ["Si", 0.0, 0.3333, 0.1674], ["C", 1.0, 0.5, 0.1812], ["C", 0.1667, 0.8333, 0.1812], ["C", 0.0, 0.0, 0.1812], ["C", 0.1667, 0.3333, 0.1812], ["C", 0.3333, 0.6667, 0.1812], ["C", 0.3333, 0.1667, 0.1812], ["C", 0.5, 0.5, 0.1812], ["C", 0.6667, 0.8333, 0.1812], ["C", 0.5, 1.0, 0.1812], ["C", 0.6667, 0.3333, 0.1812], ["C", 0.8333, 0.6667, 0.1812], ["C", 0.8333, 0.1667, 0.1812], ["Si", 1.0, 0.5, 0.2232], ["Si", 0.1667, 0.8333, 0.2232], ["Si", 0.0, 0.0, 0.2232], ["Si", 0.1667, 0.3333, 0.2232], ["Si", 0.3333, 0.6667, 0.2232], ["Si", 0.3333, 0.1667, 0.2232], ["Si", 0.5, 0.5, 0.2232], ["Si", 0.6667, 0.8333, 0.2232], ["Si", 0.5, 1.0, 0.2232], ["Si", 0.6667, 0.3333, 0.2232], ["Si", 0.8333, 0.6667, 0.2232], ["Si", 0.8333, 0.1667, 0.2232], ["C", 0.1667, 0.6667, 0.2372], ["C", 0.3333, 0.0, 0.2372], ["C", 0.1667, 0.1667, 0.2372], ["C", 0.3333, 0.5, 0.2372], ["C", 0.5, 0.8333, 0.2372], ["C", 0.5, 0.3333, 0.2372], ["C", 0.6667, 0.6667, 0.2372], ["C", 0.8333, 0.0, 0.2372], ["C", 0.6667, 0.1667, 0.2372], ["C", 0.8333, 0.5, 0.2372], ["C", 0.0, 0.8333, 0.2372], ["C", 0.0, 0.3333, 0.2372], ["H", 0.1667, 0.6667, 0.2609], ["H", 0.3333, 0.0, 0.2609], ["H", 0.1667, 0.1667, 0.2609], ["H", 0.3333, 0.5, 0.2609], ["H", 0.5, 0.8333, 0.2609], ["H", 0.5, 0.3333, 0.2609], ["H", 0.6667, 0.6667, 0.2609], ["H", 0.8333, 0.0, 0.2609], ["H", 0.6667, 0.1667, 0.2609], ["H", 0.8333, 0.5, 0.2609], ["H", 0.0, 0.8333, 0.2609], ["H", 0.0, 0.3333, 0.2609], ["Ga", 0.9564, 0.4867, 0.7258], ["O", 0.6167, 0.7434, 0.8016], ["Ga", 0.9728, 0.4998, 0.8908], ["N", 0.7451, 0.2097, 0.8409], ["O", 0.9887, 0.2002, 0.6912], ["O", 0.6467, 0.7949, 0.7445], ["Ga", 0.6509, 0.2965, 0.7741], ["Ga", 0.0863, 0.9608, 0.8257], ["O", 0.9809, 0.2215, 0.8633], ["O", 0.5084, 0.0035, 0.9635], ["O", 0.8244, 0.1522, 0.9638], ["O", 0.5003, 0.1845, 0.6915], ["O", 0.7755, 0.4357, 0.7459], ["O", 0.0046, 0.0096, 0.9632], ["O", 0.5023, 0.9119, 0.7892], ["Ga", 0.8415, 0.0248, 0.6669], ["N", 0.7718, 0.6848, 0.8465], ["O", 0.342, 0.5949, 0.7564], ["Ga", 0.5075, 0.3347, 0.6652], ["O", 0.8351, 0.6867, 0.7808], ["O", 0.2932, 0.013, 0.9117], ["Ga", 0.3413, 0.0157, 0.6722], ["O", 0.9529, 0.3584, 0.9173], ["O", 0.3275, 0.6687, 0.6434], ["O", 0.6687, 0.1537, 0.9019], ["O", 0.0359, 0.6864, 0.9055], ["O", 0.9443, 0.9818, 0.8061], ["Ga", 0.7674, 0.9548, 0.7228], ["Ga", 0.947, 0.3497, 0.8322], ["Ga", 0.3518, 0.8925, 0.941], ["O", 0.1304, 0.965, 0.8658], ["Ga", 0.063, 0.2583, 0.9009], ["O", 0.1042, 0.8137, 0.8085], ["O", 0.6723, 0.3597, 0.6424], ["Ga", 0.7163, 0.5819, 0.8802], ["Ga", 0.485, 0.6411, 0.7271], ["O", 0.4898, 0.5097, 0.9658], ["O", 0.9818, 0.9868, 0.644], ["Ga", 0.3754, 0.3571, 0.7637], ["O", 0.2551, 0.6322, 0.8051], ["O", 0.1424, 0.5164, 0.6884], ["O", 0.3517, 0.1696, 0.6445], ["O", 0.1802, 0.2092, 0.7504], ["Ga", 0.0084, 0.1492, 0.7812], ["Ga", 0.0019, 0.688, 0.9464], ["O", 0.8539, 0.1811, 0.6424], ["N", 0.6208, 0.9215, 0.8542], ["O", 0.0745, 0.513, 0.8579], ["O", 0.6664, 0.8663, 0.6439], ["O", 0.8491, 0.6778, 0.6447], ["O", 0.0248, 0.5284, 0.9632], ["O", 0.9877, 0.6659, 0.6912], ["O", 0.6285, 0.1412, 0.7481], ["O", 0.2776, 0.8133, 0.8534], ["Ga", 0.6484, 0.2586, 0.8706], ["O", 0.3392, 0.852, 0.6894], ["O", 0.3932, 0.4025, 0.8037], ["O", 0.6841, 0.8316, 0.9623], ["O", 0.4712, 0.6819, 0.6892], ["Ga", 0.1454, 0.5076, 0.7733], ["O", 0.692, 0.3297, 0.9618], ["O", 0.4967, 0.1297, 0.8018], ["Ga", 0.2741, 0.1518, 0.8797], ["Ga", 0.4477, 0.2618, 0.8202], ["Ga", 0.826, 0.5148, 0.668], ["Ga", 0.1343, 0.3081, 0.7172], ["Ga", 0.2203, 0.3226, 0.8266], ["O", 0.4662, 0.4727, 0.6444], ["O", 0.3154, 0.3942, 0.7011], ["Ga", 0.325, 0.5126, 0.669], ["O", 0.2357, 0.1504, 0.8197], ["Ga", 0.444, 0.0191, 0.7653], ["O", 0.2629, 0.9474, 0.7534], ["O", 0.4787, 0.266, 0.7527], ["N", 0.1724, 0.8549, 0.9608], ["N", 0.6812, 0.0154, 0.6938], ["O", 0.5285, 0.5159, 0.7455], ["O", 0.6529, 0.4832, 0.6894], ["N", 0.5801, 0.5675, 0.9061], ["O", 0.8499, 0.0377, 0.759], ["O", 0.2236, 0.4613, 0.9087], ["O", 0.1626, 0.8347, 0.645], ["Ga", 0.197, 0.8504, 0.8865], ["O", 0.7768, 0.4468, 0.8845], ["Ga", 0.6388, 0.7524, 0.842], ["Ga", 0.4309, 0.8011, 0.8714], ["O", 0.2918, 0.3348, 0.865], ["Ga", 0.1861, 0.5025, 0.946], ["Ga", 0.994, 0.3473, 0.6667], ["O", 0.3368, 0.1752, 0.9649], ["Ga", 0.0354, 0.7663, 0.7688], ["N", 0.8286, 0.665, 0.9608], ["Ga", 0.171, 0.6942, 0.6743], ["Ga", 0.1334, 0.6696, 0.828], ["Ga", 0.168, 0.0241, 0.7329], ["Ga", 0.187, 0.054, 0.9419], ["O", 0.1716, 0.1703, 0.912], ["O", 0.465, 0.2245, 0.8613], ["O", 0.3265, 0.6733, 0.9637], ["O", 0.4847, 0.9932, 0.6441], ["Ga", 0.4423, 0.7173, 0.7882], ["O", 0.072, 0.6245, 0.7545], ["O", 0.4424, 0.6397, 0.8595], ["Ga", 0.7937, 0.8377, 0.7761], ["O", 0.3444, 0.7964, 0.9071], ["Ga", 0.7664, 0.251, 0.9362], ["Ga", 0.6173, 0.4299, 0.7275], ["Ga", 0.7803, 0.0906, 0.874], ["Ga", 0.5147, 0.8633, 0.6723], ["Ga", 0.8365, 0.9964, 0.9457], ["O", 0.6455, 0.396, 0.8077], ["O", 0.8588, 0.8962, 0.6941], ["Ga", 0.9867, 0.8495, 0.675], ["O", 0.978, 0.4942, 0.6427], ["N", 0.074, 0.3279, 0.8027], ["Ga", 0.6493, 0.6163, 0.944], ["O", 0.9952, 0.8933, 0.7489], ["O", 0.8712, 0.0601, 0.9084], ["O", 0.0397, 0.3756, 0.7422], ["O", 0.942, 0.5221, 0.8139], ["O", 0.1709, 0.995, 0.6926], ["Ga", 0.5991, 0.0376, 0.8214], ["Ga", 0.3953, 0.502, 0.8894], ["Ga", 0.6638, 0.1743, 0.7055], ["O", 0.164, 0.3642, 0.6435], ["O", 0.1559, 0.3385, 0.9648], ["O", 0.8389, 0.3612, 0.6934], ["Ga", 0.8, 0.5815, 0.8148]]}, "structure_after_r2scan": {"lattice_angstrom": [[9.228, 5.328, 0.0], [-9.228, 5.328, 0.0], [0.0, 0.0, 45.123]], "sites_fractional": [["Si", 0.9955, 0.499, 0.6062], ["Si", 0.1651, 0.8328, 0.6077], ["Si", 0.9972, 0.9973, 0.6077], ["Si", 0.1657, 0.3378, 0.6076], ["Si", 0.3305, 0.6661, 0.6072], ["Si", 0.3348, 0.1659, 0.6079], ["Si", 0.4956, 0.4959, 0.6076], ["Si", 0.6644, 0.8364, 0.6079], ["Si", 0.4973, 0.9981, 0.6079], ["Si", 0.6683, 0.3364, 0.6059], ["Si", 0.834, 0.6688, 0.6078], ["Si", 0.8349, 0.1673, 0.6063], ["C", 0.1643, 0.6662, 0.5937], ["C", 0.3315, 0.9992, 0.5937], ["C", 0.1665, 0.168, 0.5954], ["C", 0.333, 0.5009, 0.5933], ["C", 0.4972, 0.8326, 0.5934], ["C", 0.499, 0.3325, 0.5931], ["C", 0.6643, 0.6665, 0.5952], ["C", 0.8327, 0.9997, 0.5931], ["C", 0.6658, 0.1663, 0.5941], ["C", 0.8326, 0.5025, 0.5925], ["C", 0.0001, 0.8338, 0.5934], ["C", 0.9994, 0.3346, 0.5927], ["Si", 0.1662, 0.6667, 0.5516], ["Si", 0.3328, 0.9997, 0.5518], ["Si", 0.1666, 0.1669, 0.5523], ["Si", 0.3335, 0.5003, 0.5516], ["Si", 0.4994, 0.8331, 0.5517], ["Si", 0.4996, 0.3331, 0.5515], ["Si", 0.6661, 0.6665, 0.5523], ["Si", 0.8332, 0.9997, 0.5516], ["Si", 0.6662, 0.1662, 0.5518], ["Si", 0.8333, 0.5008, 0.5512], ["Si", 0.0001, 0.8333, 0.5517], ["Si", 0.0001, 0.3336, 0.5513], ["C", 0.1667, 0.5, 0.5377], ["C", 0.3333, 0.8333, 0.5377], ["C", 0.1667, 1.0, 0.5377], ["C", 0.3333, 0.3333, 0.5377], ["C", 0.5, 0.6667, 0.5377], ["C", 0.5, 0.1667, 0.5377], ["C", 0.6667, 0.5, 0.5377], ["C", 0.8333, 0.8333, 0.5377], ["C", 0.6667, 1.0, 0.5377], ["C", 0.8333, 0.3333, 0.5377], ["C", 0.0, 0.6667, 0.5377], ["C", 0.0, 0.1667, 0.5377], ["Si", 0.1667, 0.5, 0.4957], ["Si", 0.3333, 0.8333, 0.4957], ["Si", 0.1667, 1.0, 0.4957], ["Si", 0.3333, 0.3333, 0.4957], ["Si", 0.5, 0.6667, 0.4957], ["Si", 0.5, 0.1667, 0.4957], ["Si", 0.6667, 0.5, 0.4957], ["Si", 0.8333, 0.8333, 0.4957], ["Si", 0.6667, 1.0, 0.4957], ["Si", 0.8333, 0.3333, 0.4957], ["Si", 0.0, 0.6667, 0.4957], ["Si", 0.0, 0.1667, 0.4957], ["C", 0.1667, 0.6667, 0.4817], ["C", 0.3333, 0.0, 0.4817], ["C", 0.1667, 0.1667, 0.4817], ["C", 0.3333, 0.5, 0.4817], ["C", 0.5, 0.8333, 0.4817], ["C", 0.5, 0.3333, 0.4817], ["C", 0.6667, 0.6667, 0.4817], ["C", 0.8333, 0.0, 0.4817], ["C", 0.6667, 0.1667, 0.4817], ["C", 0.8333, 0.5, 0.4817], ["C", 0.0, 0.8333, 0.4817], ["C", 0.0, 0.3333, 0.4817], ["Si", 0.1667, 0.6667, 0.4399], ["Si", 0.3333, 0.0, 0.4399], ["Si", 0.1667, 0.1667, 0.4399], ["Si", 0.3333, 0.5, 0.4399], ["Si", 0.5, 0.8333, 0.4399], ["Si", 0.5, 0.3333, 0.4399], ["Si", 0.6667, 0.6667, 0.4399], ["Si", 0.8333, 0.0, 0.4399], ["Si", 0.6667, 0.1667, 0.4399], ["Si", 0.8333, 0.5, 0.4399], ["Si", 0.0, 0.8333, 0.4399], ["Si", 0.0, 0.3333, 0.4399], ["C", 1.0, 0.5, 0.4261], ["C", 0.1667, 0.8333, 0.4261], ["C", 0.0, 0.0, 0.4261], ["C", 0.1667, 0.3333, 0.4261], ["C", 0.3333, 0.6667, 0.4261], ["C", 0.3333, 0.1667, 0.4261], ["C", 0.5, 0.5, 0.4261], ["C", 0.6667, 0.8333, 0.4261], ["C", 0.5, 1.0, 0.4261], ["C", 0.6667, 0.3333, 0.4261], ["C", 0.8333, 0.6667, 0.4261], ["C", 0.8333, 0.1667, 0.4261], ["Si", 1.0, 0.5, 0.3841], ["Si", 0.1667, 0.8333, 0.3841], ["Si", 0.0, 0.0, 0.3841], ["Si", 0.1667, 0.3333, 0.3841], ["Si", 0.3333, 0.6667, 0.3841], ["Si", 0.3333, 0.1667, 0.3841], ["Si", 0.5, 0.5, 0.3841], ["Si", 0.6667, 0.8333, 0.3841], ["Si", 0.5, 1.0, 0.3841], ["Si", 0.6667, 0.3333, 0.3841], ["Si", 0.8333, 0.6667, 0.3841], ["Si", 0.8333, 0.1667, 0.3841], ["C", 0.1667, 0.6667, 0.3701], ["C", 0.3333, 0.0, 0.3701], ["C", 0.1667, 0.1667, 0.3701], ["C", 0.3333, 0.5, 0.3701], ["C", 0.5, 0.8333, 0.3701], ["C", 0.5, 0.3333, 0.3701], ["C", 0.6667, 0.6667, 0.3701], ["C", 0.8333, 0.0, 0.3701], ["C", 0.6667, 0.1667, 0.3701], ["C", 0.8333, 0.5, 0.3701], ["C", 0.0, 0.8333, 0.3701], ["C", 0.0, 0.3333, 0.3701], ["H", 0.1667, 0.6667, 0.3464], ["H", 0.3333, 0.0, 0.3464], ["H", 0.1667, 0.1667, 0.3464], ["H", 0.3333, 0.5, 0.3464], ["H", 0.5, 0.8333, 0.3464], ["H", 0.5, 0.3333, 0.3464], ["H", 0.6667, 0.6667, 0.3464], ["H", 0.8333, 0.0, 0.3464], ["H", 0.6667, 0.1667, 0.3464], ["H", 0.8333, 0.5, 0.3464], ["H", 0.0, 0.8333, 0.3464], ["H", 0.0, 0.3333, 0.3464], ["Si", 0.0037, 0.5024, 0.0007], ["Si", 0.1695, 0.8369, 0.9998], ["Si", 0.0029, 1.0, 0.0006], ["Si", 0.1653, 0.3301, 0.0008], ["Si", 0.333, 0.665, 0.0005], ["Si", 0.3366, 0.1683, 0.0001], ["Si", 0.4976, 0.4984, 0.0007], ["Si", 0.6671, 0.8309, 0.9994], ["Si", 0.5008, 0.9987, 0.9997], ["Si", 0.6702, 0.3313, 0.9982], ["Si", 0.8296, 0.663, 0.9982], ["Si", 0.8328, 0.1647, 0.0009], ["C", 0.1686, 0.669, 0.0142], ["C", 0.3355, 0.0005, 0.0141], ["C", 0.168, 0.1657, 0.0144], ["C", 0.3315, 0.4986, 0.0143], ["C", 0.5007, 0.8316, 0.0134], ["C", 0.5045, 0.3336, 0.0134], ["C", 0.6667, 0.6656, 0.0137], ["C", 0.8349, 0.9993, 0.0138], ["C", 0.6669, 0.1656, 0.0133], ["C", 0.8344, 0.4988, 0.0131], ["C", 0.999, 0.8309, 0.013], ["C", 0.9987, 0.3329, 0.014], ["Si", 0.1671, 0.6674, 0.0559], ["Si", 0.3335, 0.9998, 0.0557], ["Si", 0.1668, 0.1664, 0.0559], ["Si", 0.333, 0.5, 0.0559], ["Si", 0.4999, 0.8326, 0.0555], ["Si", 0.5014, 0.3332, 0.0554], ["Si", 0.6671, 0.6666, 0.0555], ["Si", 0.8337, 0.9997, 0.0558], ["Si", 0.6663, 0.1668, 0.0556], ["Si", 0.8331, 0.4996, 0.0553], ["Si", 0.9995, 0.8324, 0.0554], ["Si", 0.9994, 0.3333, 0.0559], ["C", 0.1667, 0.5, 0.0696], ["C", 0.3333, 0.8333, 0.0696], ["C", 0.1667, 1.0, 0.0696], ["C", 0.3333, 0.3333, 0.0696], ["C", 0.5, 0.6667, 0.0696], ["C", 0.5, 0.1667, 0.0696], ["C", 0.6667, 0.5, 0.0696], ["C", 0.8333, 0.8333, 0.0696], ["C", 0.6667, 1.0, 0.0696], ["C", 0.8333, 0.3333, 0.0696], ["C", 0.0, 0.6667, 0.0696], ["C", 0.0, 0.1667, 0.0696], ["Si", 0.1667, 0.5, 0.1116], ["Si", 0.3333, 0.8333, 0.1116], ["Si", 0.1667, 1.0, 0.1116], ["Si", 0.3333, 0.3333, 0.1116], ["Si", 0.5, 0.6667, 0.1116], ["Si", 0.5, 0.1667, 0.1116], ["Si", 0.6667, 0.5, 0.1116], ["Si", 0.8333, 0.8333, 0.1116], ["Si", 0.6667, 1.0, 0.1116], ["Si", 0.8333, 0.3333, 0.1116], ["Si", 0.0, 0.6667, 0.1116], ["Si", 0.0, 0.1667, 0.1116], ["C", 0.1667, 0.6667, 0.1256], ["C", 0.3333, 0.0, 0.1256], ["C", 0.1667, 0.1667, 0.1256], ["C", 0.3333, 0.5, 0.1256], ["C", 0.5, 0.8333, 0.1256], ["C", 0.5, 0.3333, 0.1256], ["C", 0.6667, 0.6667, 0.1256], ["C", 0.8333, 0.0, 0.1256], ["C", 0.6667, 0.1667, 0.1256], ["C", 0.8333, 0.5, 0.1256], ["C", 0.0, 0.8333, 0.1256], ["C", 0.0, 0.3333, 0.1256], ["Si", 0.1667, 0.6667, 0.1674], ["Si", 0.3333, 0.0, 0.1674], ["Si", 0.1667, 0.1667, 0.1674], ["Si", 0.3333, 0.5, 0.1674], ["Si", 0.5, 0.8333, 0.1674], ["Si", 0.5, 0.3333, 0.1674], ["Si", 0.6667, 0.6667, 0.1674], ["Si", 0.8333, 0.0, 0.1674], ["Si", 0.6667, 0.1667, 0.1674], ["Si", 0.8333, 0.5, 0.1674], ["Si", 0.0, 0.8333, 0.1674], ["Si", 0.0, 0.3333, 0.1674], ["C", 1.0, 0.5, 0.1812], ["C", 0.1667, 0.8333, 0.1812], ["C", 0.0, 0.0, 0.1812], ["C", 0.1667, 0.3333, 0.1812], ["C", 0.3333, 0.6667, 0.1812], ["C", 0.3333, 0.1667, 0.1812], ["C", 0.5, 0.5, 0.1812], ["C", 0.6667, 0.8333, 0.1812], ["C", 0.5, 1.0, 0.1812], ["C", 0.6667, 0.3333, 0.1812], ["C", 0.8333, 0.6667, 0.1812], ["C", 0.8333, 0.1667, 0.1812], ["Si", 1.0, 0.5, 0.2232], ["Si", 0.1667, 0.8333, 0.2232], ["Si", 0.0, 0.0, 0.2232], ["Si", 0.1667, 0.3333, 0.2232], ["Si", 0.3333, 0.6667, 0.2232], ["Si", 0.3333, 0.1667, 0.2232], ["Si", 0.5, 0.5, 0.2232], ["Si", 0.6667, 0.8333, 0.2232], ["Si", 0.5, 1.0, 0.2232], ["Si", 0.6667, 0.3333, 0.2232], ["Si", 0.8333, 0.6667, 0.2232], ["Si", 0.8333, 0.1667, 0.2232], ["C", 0.1667, 0.6667, 0.2372], ["C", 0.3333, 0.0, 0.2372], ["C", 0.1667, 0.1667, 0.2372], ["C", 0.3333, 0.5, 0.2372], ["C", 0.5, 0.8333, 0.2372], ["C", 0.5, 0.3333, 0.2372], ["C", 0.6667, 0.6667, 0.2372], ["C", 0.8333, 0.0, 0.2372], ["C", 0.6667, 0.1667, 0.2372], ["C", 0.8333, 0.5, 0.2372], ["C", 0.0, 0.8333, 0.2372], ["C", 0.0, 0.3333, 0.2372], ["H", 0.1667, 0.6667, 0.2609], ["H", 0.3333, 0.0, 0.2609], ["H", 0.1667, 0.1667, 0.2609], ["H", 0.3333, 0.5, 0.2609], ["H", 0.5, 0.8333, 0.2609], ["H", 0.5, 0.3333, 0.2609], ["H", 0.6667, 0.6667, 0.2609], ["H", 0.8333, 0.0, 0.2609], ["H", 0.6667, 0.1667, 0.2609], ["H", 0.8333, 0.5, 0.2609], ["H", 0.0, 0.8333, 0.2609], ["H", 0.0, 0.3333, 0.2609], ["Ga", 0.9691, 0.4583, 0.7246], ["O", 0.6183, 0.7171, 0.8017], ["Ga", 0.9799, 0.4837, 0.8901], ["N", 0.7451, 0.1808, 0.8403], ["O", 0.9927, 0.1902, 0.69], ["O", 0.644, 0.7619, 0.7436], ["Ga", 0.6571, 0.2712, 0.7739], ["Ga", 0.0913, 0.9349, 0.8243], ["O", 0.9791, 0.2004, 0.8638], ["O", 0.5023, 0.9946, 0.9635], ["O", 0.8239, 0.15, 0.9638], ["O", 0.5043, 0.1749, 0.6915], ["O", 0.7813, 0.4086, 0.7455], ["O", 0.0046, 0.0018, 0.9634], ["O", 0.506, 0.8846, 0.7882], ["Ga", 0.8416, 0.0155, 0.6671], ["N", 0.7688, 0.6548, 0.8467], ["O", 0.3418, 0.5677, 0.756], ["Ga", 0.5135, 0.3267, 0.6651], ["O", 0.8345, 0.6571, 0.7808], ["O", 0.2958, 0.0017, 0.91], ["Ga", 0.342, 0.0071, 0.6714], ["O", 0.9565, 0.3472, 0.9183], ["O", 0.3237, 0.6605, 0.6439], ["O", 0.672, 0.1382, 0.902], ["O", 0.041, 0.6688, 0.9055], ["O", 0.9457, 0.9528, 0.8054], ["Ga", 0.7579, 0.9275, 0.7228], ["Ga", 0.9487, 0.3228, 0.8327], ["Ga", 0.349, 0.8501, 0.9445], ["O", 0.1347, 0.9418, 0.8641], ["Ga", 0.0603, 0.235, 0.9014], ["O", 0.1075, 0.7853, 0.8079], ["O", 0.6753, 0.3564, 0.6421], ["Ga", 0.7058, 0.5429, 0.879], ["Ga", 0.4779, 0.6069, 0.7256], ["O", 0.4923, 0.4981, 0.9651], ["O", 0.9814, 0.9803, 0.6439], ["Ga", 0.3778, 0.3275, 0.7639], ["O", 0.2598, 0.6039, 0.8054], ["O", 0.1227, 0.5073, 0.6917], ["O", 0.3555, 0.1658, 0.6446], ["O", 0.1844, 0.1839, 0.7492], ["Ga", 0.0056, 0.1205, 0.781], ["Ga", 0.0008, 0.6768, 0.9461], ["O", 0.8544, 0.174, 0.6425], ["N", 0.6204, 0.8949, 0.8545], ["O", 0.0804, 0.4896, 0.8577], ["O", 0.6648, 0.8588, 0.6438], ["O", 0.8468, 0.6713, 0.6442], ["O", 0.0226, 0.5187, 0.9634], ["O", 0.989, 0.6686, 0.6895], ["O", 0.6326, 0.1164, 0.7479], ["O", 0.2818, 0.7866, 0.8537], ["Ga", 0.6496, 0.2344, 0.8695], ["O", 0.3394, 0.8429, 0.6891], ["O", 0.3974, 0.3784, 0.8034], ["O", 0.6787, 0.8385, 0.9632], ["O", 0.4711, 0.6704, 0.689], ["Ga", 0.1474, 0.4785, 0.7737], ["O", 0.6839, 0.3314, 0.9605], ["O", 0.4974, 0.0997, 0.8018], ["Ga", 0.2747, 0.1262, 0.8803], ["Ga", 0.4493, 0.2326, 0.8195], ["Ga", 0.8292, 0.5118, 0.6678], ["Ga", 0.1376, 0.2823, 0.7166], ["Ga", 0.2229, 0.294, 0.8256], ["O", 0.4698, 0.4669, 0.6442], ["O", 0.3175, 0.3916, 0.7004], ["Ga", 0.3351, 0.5053, 0.6669], ["O", 0.2379, 0.1235, 0.8163], ["Ga", 0.4474, 0.9941, 0.765], ["O", 0.2668, 0.9206, 0.7527], ["O", 0.4841, 0.2401, 0.7533], ["N", 0.1722, 0.8441, 0.9602], ["N", 0.6803, 0.9991, 0.694], ["O", 0.5244, 0.4843, 0.7443], ["O", 0.6563, 0.4731, 0.6899], ["N", 0.5633, 0.4763, 0.9061], ["O", 0.8477, 0.0067, 0.7588], ["O", 0.2238, 0.439, 0.9089], ["O", 0.1661, 0.8333, 0.6447], ["Ga", 0.2052, 0.8335, 0.8867], ["O", 0.7857, 0.4233, 0.8818], ["Ga", 0.6407, 0.7273, 0.8422], ["Ga", 0.4325, 0.7731, 0.8726], ["O", 0.2876, 0.3039, 0.8642], ["Ga", 0.1745, 0.484, 0.9451], ["Ga", 0.9928, 0.3388, 0.6666], ["O", 0.3359, 0.169, 0.9646], ["Ga", 0.0343, 0.7341, 0.7686], ["N", 0.8241, 0.6492, 0.9595], ["Ga", 0.1684, 0.6868, 0.6746], ["Ga", 0.1389, 0.6438, 0.8279], ["Ga", 0.1697, 0.9964, 0.733], ["Ga", 0.1924, 0.0365, 0.9418], ["O", 0.1679, 0.1478, 0.9118], ["O", 0.4657, 0.1978, 0.8601], ["O", 0.3198, 0.6637, 0.9632], ["O", 0.4849, 0.9869, 0.6441], ["Ga", 0.4454, 0.6901, 0.7872], ["O", 0.0737, 0.5946, 0.7545], ["O", 0.456, 0.6151, 0.8641], ["Ga", 0.7938, 0.8081, 0.7753], ["O", 0.3469, 0.7815, 0.9075], ["Ga", 0.7637, 0.2414, 0.9361], ["Ga", 0.6249, 0.4075, 0.7277], ["Ga", 0.779, 0.0668, 0.8742], ["Ga", 0.5136, 0.8523, 0.672], ["Ga", 0.8355, 0.9873, 0.9466], ["O", 0.6478, 0.3678, 0.8076], ["O", 0.8603, 0.8857, 0.6939], ["Ga", 0.9886, 0.8427, 0.6741], ["O", 0.9804, 0.4906, 0.6429], ["N", 0.074, 0.299, 0.8027], ["Ga", 0.6409, 0.511, 0.9439], ["O", 0.9973, 0.8631, 0.7486], ["O", 0.871, 0.0441, 0.9089], ["O", 0.0424, 0.3441, 0.7427], ["O", 0.9443, 0.4957, 0.814], ["O", 0.174, 0.9881, 0.6924], ["Ga", 0.5977, 0.0074, 0.8212], ["Ga", 0.3918, 0.4621, 0.8911], ["Ga", 0.6654, 0.1593, 0.7054], ["O", 0.1655, 0.364, 0.6438], ["O", 0.1545, 0.3292, 0.9651], ["O", 0.8362, 0.3447, 0.6926], ["Ga", 0.8013, 0.5533, 0.815]]}, "definitions": "The barrier for holes is the channel's valence edge less the insulator's, and that for electrons is the insulator's conduction edge less the channel's. By our own rule, the glass's valence edge passes over one filled level for every 20 anions, which in oxides usually puts it 0.2 to 0.7 eV under the highest, and with nitrogen can put it further. Its conduction edge passes over up to as many empty levels that are spread over fewer than ten atoms.", "run_times": ["r²SCAN and HSE06 on the channel's crystal (8 atoms): 8 s on 16 vCPUs (Intel Xeon).", "melt, quench and vibrations of the glass with PET-MAD, 6 runs (124 atoms): 2,705 to 3,780 s each on 4 vCPUs (AMD EPYC).", "r²SCAN relaxation of the glass in the DFT code, 6 runs (124 atoms): 162 to 2,187 s each on 16 vCPUs (AMD EPYC, Intel Xeon).", "levels of the glass in the DFT code, once with HSE06 and twice with dielectric-dependent PBE0, 6 runs (124 atoms): 413 to 1,172 s each on 16 vCPUs (AMD EPYC, Intel Xeon).", "melt and quench of the insulator on the channel with PET-MAD, 10 runs (296 atoms): 1,343 to 1,649 s each on 16 vCPUs (AMD EPYC).", "r²SCAN relaxation of the stack in the DFT code, 10 runs (392 atoms): 170 to 544 s each on 16 vCPUs (Intel Xeon)."]}